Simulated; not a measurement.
{"formula": "Y3Pt12Sb", "space_group": "P4/mmm", "property": "orbital make-up of the electronic states", "method": {"name": "r²SCAN, with Löwdin's projections of the states", "program": "our DFT code", "known_error": "In our tests on 61 crystals, our DFT code and VASP agreed within 0.05 eV on a centre and 1 point on a share nine times in ten, but another choice of orbitals often changes a share by 10 to 60% of itself, and typically moves a centre by 0.1 eV, or by 0.3 for an early metal's d and 0.7 for a metal's p."}, "notes": ["Our DFT code projects the states on free atoms' orbitals, made orthogonal by Löwdin's method, and our own script averages over energy, so counts and shares are approximate.", "A shell's centre is the mean energy of the middle 80% of its filled states, over all its element's atoms, and its marks are the means around their 10% and 90% points. Its count includes its share of the bonds, so a formally empty shell has one too.", "Energies are from the Fermi level, and states are counted down to −12 eV, or −17 for Y 4d, Sb 5s and Sb 5p. A shell may have gaps between its marks, so its centre is a mean and needn't be a level. Weight in a distant band can pull a mark far out, and the centre too.", "Densities of states are of both spins, and are converged to about 5%, except beside narrow peaks and in dips. Those at the Fermi level are averaged over about 0.1 eV, so beside a steep edge they take in its tail.", "The rest of the states lies in shells that aren't named, such as most elements' outer s, or in no orbital, as between the atoms. Most metals' empty p shells aren't projected on, so their neighbours' counts and shares take in part of that weight.", "The d shell of Y is wide enough to take in part of the neighbours' states, so its weight in the filled states and at the Fermi level can be too high.", "These states are calculated without spin–orbit coupling, which would split Pt 5d and Sb 5p."], "structure": {"cell": {"a": 4.084, "c": 16.333}, "sites": [["Y", "1a", 0, 0, 0], ["Y", "2g", 0, 0, 0.2497], ["Pt", "1c", 0.5, 0.5, 0], ["Pt", "1d", 0.5, 0.5, 0.5], ["Pt", "2h", 0.5, 0.5, 0.254], ["Pt", "4i", 0, 0.5, 0.1259], ["Pt", "4i", 0, 0.5, 0.3789], ["Sb", "1b", 0, 0, 0.5]], "relaxed_in": "r²SCAN", "starting_structure": "a calculated one from the Alexandria database"}, "values": {"filled_shells": {"Y 4d": {"electrons_per_atom": 2.2, "centre_eV": -3.42, "lower_mark_eV": -5.6, "upper_mark_eV": -0.8}, "Pt 5d": {"electrons_per_atom": 9.0, "centre_eV": -3.14, "lower_mark_eV": -5.3, "upper_mark_eV": -1.1}, "Sb 5s": {"electrons_per_atom": 1.7, "centre_eV": -10.26, "lower_mark_eV": -12.3, "upper_mark_eV": -1.8}, "Sb 5p": {"electrons_per_atom": 3.0, "centre_eV": -5.84, "lower_mark_eV": -7.8, "upper_mark_eV": -1.7}}, "states_at_the_fermi_level_per_eV_per_atom": 0.52, "mean_states_per_eV_per_atom_in_ranges_from_the_fermi_level": {"−1.5 to 0 eV": 0.77, "−0.3 to 0 eV": 0.75, "0 to 0.3 eV": 0.36, "0 to 1.5 eV": 0.3}, "shares_at_the_fermi_level_percent": {"Pt 5d": 83, "Y 4d": 5, "Sb 5p": 2, "the rest": 10}, "states_at_the_fermi_level_per_eV_per_atom_of_its_element": {"Y 4d": 0.14, "Pt 5d": 0.58, "Sb 5s": 0.012, "Sb 5p": 0.15}}, "ground_state": {"method": "r²SCAN", "program": "our DFT code", "energy_above_hull_meV_per_atom": 35, "magnetic_order": "none"}, "notes_on_the_results": {"notes": ["Within 1.5 eV of the Fermi level the density of states, per eV and atom and averaged over about 0.1 eV, is highest (1.10) at the lower end of that range. Within 1.5 eV of the Fermi level it is lowest (0.17) at +0.40 eV."]}, "run_times": {"this_property": ["Our DFT code, r²SCAN single point with density of states (16 atoms, 243 k-points, 1,024-point k-mesh for the density of states): 38 s on 16 vCPUs (AMD EPYC)."]}}